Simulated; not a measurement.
{"formula": "C8H8Cl2N4Zn", "space_group": "Ccce", "property": "relaxed structure and formation energy", "method": {"name": "r²SCAN+rVV10", "program": "dft", "known_error": "On molecular and organic crystals with hydrogen in our tests, none with a Hubbard U, it put 14 formation energies 0.1 eV per atom below their measured enthalpies, and made volumes 5% too small, on average. Its competing phases and elements may have used one too. Put on one zero, their energies agreed within 0.13 meV per atom in nine of ten, but about one magnetic run in fifty ended in another state."}, "notes": ["A learned potential took the relaxation's first steps, and DFT finished it. No distortion of lower symmetry was looked for, except any that an order of spins or orbitals brings, so the crystal may be unstable against one.", "The hull is built from a list of measured and predicted phases of these elements, in the same method. Most of those were relaxed by a learned potential and then loosely by DFT, which in a few left the potential's cell as it was.", "The formation energy leaves out zero-point energy, which matters with so much hydrogen.", "An organic compound can lie far above the hull and still keep, since its bonds change only over high barriers.", "The groups are judged by their atoms' distances, and leave out bonds to metals.", "A label such as C1 counts that element's sites, in the structure's order.", "The formation energy is relative to hcp Zn, graphite, N₂ molecules, H₂ molecules and Cl₂ molecules.", "Our list of phases has no other structure of this formula, so none was compared.", "The gap in r²SCAN+rVV10 is typically 20 to 30% too narrow, by our tests."], "values": {"formation_energy_eV_per_atom": -0.171, "energy_above_hull_meV_per_atom": 248, "cohesive_energy_eV_per_atom": 4.69, "band_gap_eV": 2.49, "gap_is_direct": true, "least_direct_gap_eV": 2.49, "density_g_per_cm3": 1.85, "volume_Å3_per_atom": 11.55, "magnetic_order": "none", "covalent_groups_of_non_metals_per_formula_unit": {"C4H4N2": 2}, "dimensions_of_bonding": 2, "is_polar": false, "nearest_neighbours_Å": {"C–H": 1.08, "C–N": 1.33, "Zn–N": 2.18, "Zn–Cl": 2.42}, "neighbours": {"Zn": "4 N at 2.18 Å and 2 Cl at 2.42 Å [ZnN₄Cl₂ octahedron]", "C1 and C2": "1 H at 1.08 Å, 1 N at 1.33 Å and 1 C at 1.39 Å (N–C–C 121°)", "N": "2 C at 1.33 Å (118° apart) and 1 Zn at 2.18 Å", "H1 and H2": "1 C at 1.08 Å", "Cl": "1 Zn at 2.42 Å"}, "lowest_mixture_of_other_formulas": [{"formula": "Zn(NH3)2Cl2", "space_group": "Ima2", "share_of_atoms": 0.478, "formation_energy_eV_per_atom": -0.771, "structure_is_by_analogy": true}, {"formula": "C", "share_of_atoms": 0.304}, {"formula": "C3H6N6", "space_group": "P2_1/c", "share_of_atoms": 0.217, "formation_energy_eV_per_atom": -0.23}], "energy_above_that_mixture_meV_per_atom": 248}, "measured": ["Measured at 200 K: a = 10.163 Å, b = 10.604 Å and c = 10.186 Å (Bhosekar et al., Inorganic Chemistry, 2006; COD 4350272). The relaxed volume is 3.2% smaller. In the measured cell, the relaxed fractional coordinates put every atom but H within 0.05 Å of its measured place, and every H within 0.18 Å. A measured place of H is often rough, above all where it was found with X-rays, which hardly see H and put it too near the atom that it is bonded to.", "Measured: volume 11.93 Å³/atom (200 K, diffraction)."], "structure": {"origin_choice": 2, "cell": {"a": 10.051, "b": 10.456, "c": 10.112}, "sites": [["Zn", "4a", 0, 0.25, 0.25], ["C", "16i", 0.1456, 0.171, 0.5069], ["C", "16i", 0.2423, 0.1724, 0.6047], ["N", "16i", 0.1536, 0.2487, 0.4026], ["H", "16i", 0.0616, 0.1065, 0.5127], ["H", "16i", 0.2354, 0.1096, 0.6895], ["Cl", "8f", 0, 0.0182, 0.25]], "relaxed_in": "r²SCAN+rVV10", "before_relaxation": {"source": "a measured one from the Crystallography Open Database", "space_group": "Ccce", "origin_choice": 2, "cell": {"a": 10.163, "b": 10.604, "c": 10.186}, "sites": [["Zn", "4a", 0, 0.25, 0.25], ["C", "16i", 0.148, 0.1715, 0.506], ["C", "16i", 0.2436, 0.1728, 0.6027], ["N", "16i", 0.1536, 0.2488, 0.4029], ["H", "16i", 0.0766, 0.1142, 0.5132], ["H", "16i", 0.236, 0.1166, 0.6749], ["Cl", "8f", 0, 0.0223, 0.25]]}}, "notes_on_the_results": {"notes": ["The strongest bonds, judged by their lengths, form layers, and the shortest contact between those is H–H at 2.31 Å. Between atoms other than H it is C–Cl at 3.47 Å.", "The relaxed crystal is itself among the listed phases, and the Materials Project or the COD lists a sample in its space group.", "No moments survive from a start with parallel spins.", "The band gap is direct, at Γ."]}, "run_times": {"relaxation_and_ground_state": ["The learned potential PET-MAD, first guess at the structure, which DFT may not use (46 atoms): 14 s on 4 vCPUs (Intel Xeon).", "r²SCAN+rVV10 single point (46 atoms, 3×3×3 k-mesh, spin-polarised): 13 s on 16 vCPUs (AMD EPYC).", "r²SCAN+rVV10 relaxation, 2 runs (46 atoms): 15 s (72 k-points, 2 steps) and 20 s (3×3×3 k-mesh, 10 steps) on 16 vCPUs (AMD EPYC).", "r²SCAN+rVV10 single point with band energies, 2 runs (46 atoms, 32 k-points): 7 s (bands at 4 k-points) and 15 s (bands at 42 k-points) on 16 vCPUs (AMD EPYC).", "Together these used 20 vCPU-minutes."]}}